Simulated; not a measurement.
{"material": "ZnO with Ca on 16.7% of the cation sites, stress-free", "series": ["ZnO with 8 X on cation sites, in a cell of 48 formula units, stress-free: the element X changes", "ZnO with n Ca on cation sites, in a cell of 48 formula units, stress-free: the number n changes", "Wurtzites with 8 Ca on cation sites, in a cell of 48 formula units, stress-free: the host changes"], "method": "Plane-wave PAW DFT in our DFT code, with static nuclei, in a neutral periodic cell of 48 formula units, Zn40Ca8O48. Structures were searched with the learned potential PET-MAD, which also proposed the steps, and relaxed on r²SCAN+rVV10's forces at the k-point (¼, ¼, ¼). Values in r²SCAN, PBEsol and LDA are each relaxed again in that functional, on its own lattice, and HSE06's are single points on the r²SCAN+rVV10 structures. Energies, gaps and charges are taken on four k-points that include Γ, after a search for lower electronic states, which also tries spin in the main method, and in the others if the gap is narrow. A gap is between the last filled and the first empty level there, a defect's included. The smooth cutoff is centred at 570 eV, or 510 eV in HSE06. The cell's size and c/a are free, and it keeps its hexagonal or cubic shape. The cations are in one fixed quasi-random arrangement. Coordinations are Hoppe's effective ones, with their weighted bond lengths. The layered structure is the wurtzite's own cell, relaxed with each column's mean buckling held at zero, so it needn't be a minimum. Rock salt and zinc blende have a quasi-random arrangement of their own. Two cells' levels are lined up by the mean electrostatic potential at their O atoms. There is no vibrational, surface or interface energy.", "known_errors": ["The checks against measurements give mean differences, for r²SCAN+rVV10 unless another method is named. Our marks were set beforehand. A value's is in brackets, and changes between compositions or stresses have to be within 50% of their size, with 80% going the right way.", "The lattice constant a, against AlScN and GaScN films: 0.8% off on 13 values (mark 1%); the changes are 31% off; 9 of 9 go the right way. This met our marks.", "The ratio c/a, against AlScN, AlBN, GaScN and ZnMgO films: 0.9% off on 20 values (mark 1.5%); the changes are 33% off; 12 of 12 go the right way. This met our marks.", "The HSE06 gap, against AlScN, AlBN, AlYN and ZnMgO films: 12% off on 13 values (mark 10%); the changes are 39% off; 7 of 8 go the right way. This missed our marks.", "The dopant's share past which rock salt is lower than wurtzite, against where it first appears in films: 33% off on 4 values (mark 25%). This missed our marks. It's 49% against 35 to 40% in AlScN, 37% against 58% in ZnMgO, and 19% against 30% in AlCrN.", "Other dopants weren't checked, nor the effects of vacancies or strain.", "VASP's r²SCAN+rVV10 differs by 1% on 7 energies (of 339 meV per formula unit on average).", "In undoped crystals, on 33 energies (of 350 meV per formula unit on average), the differences from the RPA are 3% for r²SCAN+rVV10, 5% for r²SCAN, 9% for PBEsol, 6% for LDA and 4% for HSE06.", "A doped cell's stress-free phases are searched twice, the second time harder. So a lower form may remain.", "Another quasi-random arrangement of the dopants changed 36 energies between phases by 5% on average, and 27 meV per formula unit at most."], "energy_over_the_wurtzite_phase_meV_per_formula_unit": {"layered hexagonal (held flat)": {"r²SCAN+rVV10": 81.6, "r²SCAN": 92.1, "PBEsol": 91.7, "LDA": 90.1, "HSE06": 103.9, "methods_agree_on_the_sign": "yes"}, "rock salt": {"r²SCAN+rVV10": 79.8, "r²SCAN": 132.3, "PBEsol": 143.2, "LDA": 125.2, "HSE06": 189.9, "methods_agree_on_the_sign": "yes"}, "zinc blende": {"r²SCAN+rVV10": 33.3, "r²SCAN": 33.4, "PBEsol": 28.5, "LDA": 28.4, "HSE06": 37.4, "methods_agree_on_the_sign": "yes"}}, "lowest_of_these": {"r²SCAN+rVV10": "wurtzite", "r²SCAN": "wurtzite", "PBEsol": "wurtzite", "LDA": "wurtzite", "HSE06": "wurtzite"}, "changes": {"from": "ZnO, stress-free", "the layered hexagonal (held flat) phase's energy over the wurtzite phase's, in meV per formula unit": {"r²SCAN+rVV10": -26.0, "r²SCAN": -26.7, "PBEsol": -30.0, "LDA": -34.3, "HSE06": -27.3, "methods_agree_on_the_sign": "yes"}, "the rock salt phase's energy over the wurtzite phase's, in meV per formula unit": {"r²SCAN+rVV10": -71.9, "r²SCAN": -73.6, "PBEsol": -81.0, "LDA": -91.5, "HSE06": -73.5, "methods_agree_on_the_sign": "yes"}, "the zinc blende phase's energy over the wurtzite phase's, in meV per formula unit": {"r²SCAN+rVV10": 15.9, "r²SCAN": 15.4, "PBEsol": 14.5, "LDA": 15.2, "HSE06": 14.5, "methods_agree_on_the_sign": "yes"}, "the wurtzite phase's gap, in eV": {"r²SCAN+rVV10": 0.48, "r²SCAN": 0.47, "PBEsol": 0.5, "LDA": 0.5, "HSE06": 0.42, "methods_agree_on_the_sign": "yes"}, "the wurtzite phase's last filled and first empty levels, in eV": {"HSE06": [-0.42, 0.0]}}, "phases": {"wurtzite": {"search": "PET-MAD relaxed 51 starts, of which 51 kept this phase, and r²SCAN+rVV10 refined 2.", "r²SCAN+rVV10": {"a_A": 3.318, "c_A": 5.215, "c_over_a": 1.572, "mean_u": 0.3876, "least_and_most_buckling_of_a_column_A": [0.31, 0.66], "volume_per_cation_site_A3": 24.86, "by_element": {"Zn": {"coordination": 4.0, "bond_A": 1.974, "bader_charge_e": 1.27}, "Ca": {"coordination": 4.0, "bond_A": 2.21, "bader_charge_e": 1.54}, "O": {"coordination": 3.8, "bond_A": 1.994, "bader_charge_e": -1.32}}}, "r²SCAN": {"a_A": 3.327, "c_A": 5.237}, "PBEsol": {"a_A": 3.316, "c_A": 5.245}, "LDA": {"a_A": 3.274, "c_A": 5.176}, "gap_eV": {"r²SCAN+rVV10": 1.69, "r²SCAN": 1.73, "PBEsol": 1.22, "LDA": 1.31, "HSE06": 2.99}}, "layered hexagonal (held flat)": {"r²SCAN+rVV10": {"a_A": 3.491, "c_A": 4.522, "c_over_a": 1.295, "mean_u": 0.5, "least_and_most_buckling_of_a_column_A": [0.0, 0.0], "volume_per_cation_site_A3": 23.86, "by_element": {"Zn": {"coordination": 4.3, "bond_A": 2.03, "bader_charge_e": 1.29}, "Ca": {"coordination": 4.9, "bond_A": 2.23, "bader_charge_e": 1.52}, "O": {"coordination": 4.3, "bond_A": 2.055, "bader_charge_e": -1.33}}}, "r²SCAN": {"a_A": 3.498, "c_A": 4.549}, "PBEsol": {"a_A": 3.49, "c_A": 4.545}, "LDA": {"a_A": 3.45, "c_A": 4.475}, "gap_eV": {"r²SCAN+rVV10": 1.7, "r²SCAN": 1.75, "PBEsol": 1.22, "LDA": 1.32, "HSE06": 2.96}, "last_filled_and_first_empty_levels'_shifts_from_the_wurtzite_phase_eV": {"HSE06": [0.06, 0.02]}}, "rock salt": {"search": "PET-MAD relaxed 51 starts, of which 51 kept this phase, and r²SCAN+rVV10 refined 2.", "r²SCAN+rVV10": {"a_A": 4.345, "volume_per_cation_site_A3": 20.51, "by_element": {"Zn": {"coordination": 5.8, "bond_A": 2.142, "bader_charge_e": 1.31}, "Ca": {"coordination": 5.9, "bond_A": 2.272, "bader_charge_e": 1.52}, "O": {"coordination": 5.8, "bond_A": 2.159, "bader_charge_e": -1.35}}}, "r²SCAN": {"a_A": 4.359}, "PBEsol": {"a_A": 4.352}, "LDA": {"a_A": 4.298}, "gap_eV": {"r²SCAN+rVV10": 2.04, "r²SCAN": 2.04, "PBEsol": 1.38, "LDA": 1.59, "HSE06": 3.2}, "last_filled_and_first_empty_levels'_shifts_from_the_wurtzite_phase_eV": {"HSE06": [0.1, 0.31]}}, "zinc blende": {"search": "PET-MAD relaxed 51 starts, of which 51 kept this phase, and r²SCAN+rVV10 refined 2.", "r²SCAN+rVV10": {"a_A": 4.634, "volume_per_cation_site_A3": 24.88, "by_element": {"Zn": {"coordination": 4.0, "bond_A": 1.973, "bader_charge_e": 1.27}, "Ca": {"coordination": 4.0, "bond_A": 2.202, "bader_charge_e": 1.53}, "O": {"coordination": 3.8, "bond_A": 1.994, "bader_charge_e": -1.31}}}, "r²SCAN": {"a_A": 4.649}, "PBEsol": {"a_A": 4.64}, "LDA": {"a_A": 4.581}, "gap_eV": {"r²SCAN+rVV10": 1.59, "r²SCAN": 1.63, "PBEsol": 1.13, "LDA": 1.22, "HSE06": 2.88}, "last_filled_and_first_empty_levels'_shifts_from_the_wurtzite_phase_eV": {"HSE06": [0.02, -0.08]}}}, "r²SCAN+rVV10_structure_of_the_wurtzite_phase": {"cell_A": [[9.954, 0.0, 0.0], [0.0, 11.494, 0.0], [0.0, 0.0, 10.431]], "fractional_positions": {"Zn": "0.0021 0.0017 0.9988; 0.1638 0.2462 0.9966; 0.9984 0.1639 0.2514; 0.1617 0.4084 0.2464; 0.9921 0.0003 0.4998; 0.1566 0.2502 0.5022; 0.9975 0.1676 0.7492; 0.1661 0.4101 0.7525; 0.0096 0.5037 0.9949; 0.1565 0.7563 0.0002; 0.0019 0.6743 0.2519; 0.1586 0.9264 0.2467; 0.9942 0.5006 0.5087; 0.1565 0.7551 0.4990; 0.9954 0.6662 0.7462; 0.1575 0.9216 0.7526; 0.3289 0.9995 0.0057; 0.4992 0.2512 0.0057; 0.3292 0.1756 0.2450; 0.5119 0.4029 0.2546; 0.5057 0.2426 0.4948; 0.3289 0.1585 0.7555; 0.3316 0.4895 0.0177; 0.4982 0.7519 0.9972; 0.5032 0.9273 0.2534; 0.5041 0.7522 0.5079; 0.4971 0.9195 0.7478; 0.8341 0.2510 0.9951; 0.6716 0.1610 0.2563; 0.6739 0.9962 0.5055; 0.8336 0.2501 0.5057; 0.6696 0.1637 0.7435; 0.8412 0.4177 0.7579; 0.6653 0.4998 0.9991; 0.8427 0.7492 0.9962; 0.8394 0.9201 0.2528; 0.6769 0.5014 0.5123; 0.8338 0.7490 0.5046; 0.6732 0.6715 0.7549; 0.8409 0.9143 0.7461", "Ca": "0.3302 0.0050 0.4894; 0.5056 0.4022 0.7467; 0.3248 0.6731 0.2319; 0.3288 0.4925 0.4772; 0.3242 0.6693 0.7580; 0.6681 0.0014 0.9907; 0.8464 0.4134 0.2452; 0.6691 0.6749 0.2485", "O": "0.9967 0.0055 0.1875; 0.1593 0.2467 0.1865; 0.9949 0.1645 0.4424; 0.1356 0.4064 0.4332; 0.9973 0.0057 0.6892; 0.1658 0.2448 0.6937; 0.9985 0.1664 0.9389; 0.1701 0.4122 0.9444; 0.0246 0.5161 0.1828; 0.1461 0.7694 0.1853; 0.9956 0.6630 0.4425; 0.1450 0.9142 0.4339; 0.0043 0.4992 0.6987; 0.1451 0.7622 0.6875; 0.0038 0.6653 0.9352; 0.1663 0.9196 0.9428; 0.3312 0.0065 0.2014; 0.5054 0.2399 0.1948; 0.3283 0.1921 0.4330; 0.5266 0.4067 0.4480; 0.3268 0.9952 0.7013; 0.4959 0.2196 0.6815; 0.3338 0.1663 0.9471; 0.4968 0.4171 0.9579; 0.3383 0.4780 0.2136; 0.4999 0.7741 0.1815; 0.3311 0.6856 0.4519; 0.5174 0.9124 0.4421; 0.3217 0.4901 0.6886; 0.5131 0.7556 0.6973; 0.3267 0.6602 0.9786; 0.4803 0.9114 0.9358; 0.6722 0.9992 0.2027; 0.8329 0.2319 0.1834; 0.6735 0.1609 0.4469; 0.8340 0.4142 0.4575; 0.6710 0.9964 0.7003; 0.8332 0.2530 0.6965; 0.6643 0.1873 0.9310; 0.8390 0.4201 0.9516; 0.6577 0.4937 0.1863; 0.8503 0.7616 0.1840; 0.6676 0.6647 0.4603; 0.8334 0.9119 0.4437; 0.6850 0.5080 0.7023; 0.8350 0.7513 0.6931; 0.6684 0.6690 0.9493; 0.8525 0.9092 0.9335"}}, "run_times": ["one phase's search with PET-MAD, and its r²SCAN+rVV10 relaxations in our DFT code, 6 runs (96 atoms): 89 to 188 s each on 8 vCPUs (AMD EPYC 9755, Intel Xeon).", "one route's r²SCAN+rVV10 relaxations and elastic bands in our DFT code, with starts and steps from PET-MAD (96 atoms): 801 s on 8 vCPUs (AMD EPYC 9755).", "r²SCAN+rVV10 single points in our DFT code, with a search for lower electronic states and Bader charges (96 atoms): 662 s on 8 vCPUs (AMD EPYC 9755).", "the phases, bands and saddle relaxed again in r²SCAN, in our DFT code, with steps from PET-MAD (96 atoms): 502 s on 8 vCPUs (AMD EPYC 9755).", "r²SCAN single points in our DFT code, with a search for lower electronic states (96 atoms): 146 s on 8 vCPUs (AMD EPYC 9755).", "the phases, bands and saddle relaxed again in PBEsol, in our DFT code, with steps from PET-MAD (96 atoms): 428 s on 8 vCPUs (AMD EPYC 9755).", "PBEsol single points in our DFT code, with a search for lower electronic states (96 atoms): 123 s on 8 vCPUs (AMD EPYC 9755).", "the phases, bands and saddle relaxed again in LDA, in our DFT code, with steps from PET-MAD (96 atoms): 522 s on 8 vCPUs (AMD EPYC 9755).", "LDA single points in our DFT code, with a search for lower electronic states (96 atoms): 163 s on 8 vCPUs (AMD EPYC 9755).", "HSE06 single points in our DFT code, with a search for lower electronic states (96 atoms): 40 s on one H100."]}